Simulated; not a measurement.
{"series": "Ions by the loss of OH from TaOₙ(OH), in the gas", "what_changes": "the number of O ligands, n", "about": "These values are gathered from the members' own records, and the series may have further members that aren't given here. A pair of members is compared in the methods that have both. The methods disagree on it if two put it in opposite orders, each by more than any stated margin, and it's otherwise too close to tell if one is within that margin. Signs are counted likewise. A percentage is null where the mean size is within the margin. Agreement between methods doesn't show that they're right.", "quantities": [{"quantity": "the threshold at 0 K of dissociative attachment, with the electron on what is lost, in eV", "methods_and_checks": ["A threshold is the least energy that an electron has to bring for the parts at rest, with no barrier or resonance calculated, and a negative one means that the step gives out energy. Single points in PySCF, in a triple-zeta basis with diffuse functions (quadruple zeta for CCSD(T)), on ωB97X-D3(BJ) structures, with a shared spin–orbit shift and, unless the value is vertical, zero-point energy. A member may never have been made. Each ion has the lowest form that any start reached. Other isomers weren't searched for, and may lie lower. Thresholds of attachment aren't checked against measurements."], "members": [{"member": "e⁻ + Ta(OH) → Ta + OH⁻", "note": "The spin–orbit shift, which is only rough for a transition metal's ions, is 0.30 eV for this value. In the reference determinant of CCSD(T), Ta(OH) is a mixture of spins (⟨S²⟩ is 2.20, against 2.00 for a pure triplet), which makes CCSD(T) and B2GP-PLYP-D3(BJ) less sure. Its own record has more doubts.", "ωB97M-V": 2.97, "PBE0-D3(BJ)": 3.13, "r²SCAN-D4": 3.15, "B2GP-PLYP-D3(BJ)": 2.95, "CCSD(T)": 3.01}, {"member": "e⁻ + TaO(OH) → TaO + OH⁻", "note": "In ωB97M-V, TaO(OH) is a mixture of spins (⟨S²⟩ is 0.28, against 0.00 for a pure singlet), and no energy is corrected for that.", "ωB97M-V": 3.29, "PBE0-D3(BJ)": 3.47, "r²SCAN-D4": 3.53, "B2GP-PLYP-D3(BJ)": 3.21, "CCSD(T)": 3.2}, {"member": "e⁻ + TaO2(OH) → TaO2 + OH⁻", "ωB97M-V": 3.32, "PBE0-D3(BJ)": 3.22, "r²SCAN-D4": 3.24, "B2GP-PLYP-D3(BJ)": 3.17, "CCSD(T)": 3.14}], "agreement": {"margin": 0.05, "all methods": {"on_each_member's_sign": {"agree": 3, "disagree": 0}, "on_each_pair's_order": {"agree": 2, "disagree": 0, "too_close_to_tell": 1}}, "PBE0-D3(BJ) against ωB97M-V": {"on_each_member's_sign": {"agree": 3, "disagree": 0}, "on_each_pair's_order": {"agree": 2, "disagree": 0, "too_close_to_tell": 1}, "mean_difference": 0.08, "mean_absolute_difference_as_percent_of_the_mean_size": 4.6, "mean_absolute_difference_in_changes_between_members_as_percent_of_their_mean_size": 80.0}, "r²SCAN-D4 against ωB97M-V": {"on_each_member's_sign": {"agree": 3, "disagree": 0}, "on_each_pair's_order": {"agree": 2, "disagree": 0, "too_close_to_tell": 1}, "mean_difference": 0.113, "mean_absolute_difference_as_percent_of_the_mean_size": 5.2, "mean_absolute_difference_in_changes_between_members_as_percent_of_their_mean_size": 91.4}, "B2GP-PLYP-D3(BJ) against ωB97M-V": {"on_each_member's_sign": {"agree": 3, "disagree": 0}, "on_each_pair's_order": {"agree": 2, "disagree": 0, "too_close_to_tell": 1}, "mean_difference": -0.0833, "mean_absolute_difference_as_percent_of_the_mean_size": 2.6, "mean_absolute_difference_in_changes_between_members_as_percent_of_their_mean_size": 37.1}, "CCSD(T) against ωB97M-V": {"on_each_member's_sign": {"agree": 3, "disagree": 0}, "on_each_pair's_order": {"agree": 2, "disagree": 0, "too_close_to_tell": 1}, "mean_difference": -0.0767, "mean_absolute_difference_as_percent_of_the_mean_size": 3.2, "mean_absolute_difference_in_changes_between_members_as_percent_of_their_mean_size": 62.9}}}, {"quantity": "the threshold at 0 K of dissociative ionisation, in eV", "methods_and_checks": ["A threshold is the least energy that an electron has to bring for the parts at rest, with no barrier or resonance calculated, and a negative one means that the step gives out energy. Single points in PySCF, in a triple-zeta basis with diffuse functions (quadruple zeta for CCSD(T)), on ωB97X-D3(BJ) structures, with a shared spin–orbit shift and, unless the value is vertical, zero-point energy. A member may never have been made. Each ion has the lowest form that any start reached. Other isomers weren't searched for, and may lie lower. The check that follows covers only the members that are marked as within it. On 16 measured thresholds of dissociative ionisation (of halomethanes, three hydrides and three carbonyls), ωB97M-V is off by a mean of 0.25 eV (2.1%), which passes the limit of 3% that was set beforehand, as do its trends."], "members": [{"member": "e⁻ + Ta(OH) → Ta⁺ + OH + 2 e⁻", "note": "In the reference determinant of CCSD(T), Ta(OH) is a mixture of spins (⟨S²⟩ is 2.20, against 2.00 for a pure triplet), which makes CCSD(T) and B2GP-PLYP-D3(BJ) less sure. One determinant may give only part of the spin–orbit lowering of the free Ta⁺, so thresholds that produce it may be too high.", "ωB97M-V": 12.39, "PBE0-D3(BJ)": 12.1, "r²SCAN-D4": 12.01, "B2GP-PLYP-D3(BJ)": 12.3, "CCSD(T)": 12.43}, {"member": "e⁻ + TaO(OH) → TaO⁺ + OH + 2 e⁻", "note": "In ωB97M-V, TaO(OH) is a mixture of spins (⟨S²⟩ is 0.28, against 0.00 for a pure singlet), and no energy is corrected for that.", "ωB97M-V": 13.07, "PBE0-D3(BJ)": 12.84, "r²SCAN-D4": 12.92, "B2GP-PLYP-D3(BJ)": 12.84, "CCSD(T)": 12.98}, {"member": "e⁻ + TaO2(OH) → TaO2⁺ + OH + 2 e⁻", "ωB97M-V": 13.62, "PBE0-D3(BJ)": 13.52, "r²SCAN-D4": 13.59, "B2GP-PLYP-D3(BJ)": 13.46, "CCSD(T)": 13.47}], "agreement": {"margin": 0.05, "all methods": {"on_each_member's_sign": {"agree": 3, "disagree": 0}, "on_each_pair's_order": {"agree": 3, "disagree": 0}}, "PBE0-D3(BJ) against ωB97M-V": {"on_each_member's_sign": {"agree": 3, "disagree": 0}, "on_each_pair's_order": {"agree": 3, "disagree": 0}, "mean_difference": -0.207, "mean_absolute_difference_as_percent_of_the_mean_size": 1.6, "mean_absolute_difference_in_changes_between_members_as_percent_of_their_mean_size": 15.4}, "r²SCAN-D4 against ωB97M-V": {"on_each_member's_sign": {"agree": 3, "disagree": 0}, "on_each_pair's_order": {"agree": 3, "disagree": 0}, "mean_difference": -0.187, "mean_absolute_difference_as_percent_of_the_mean_size": 1.4, "mean_absolute_difference_in_changes_between_members_as_percent_of_their_mean_size": 28.5}, "B2GP-PLYP-D3(BJ) against ωB97M-V": {"on_each_member's_sign": {"agree": 3, "disagree": 0}, "on_each_pair's_order": {"agree": 3, "disagree": 0}, "mean_difference": -0.16, "mean_absolute_difference_as_percent_of_the_mean_size": 1.2, "mean_absolute_difference_in_changes_between_members_as_percent_of_their_mean_size": 11.4}, "CCSD(T) against ωB97M-V": {"on_each_member's_sign": {"agree": 3, "disagree": 0}, "on_each_pair's_order": {"agree": 3, "disagree": 0}, "mean_difference": -0.0667, "mean_absolute_difference_as_percent_of_the_mean_size": 0.7, "mean_absolute_difference_in_changes_between_members_as_percent_of_their_mean_size": 15.4}}}, {"quantity": "the threshold at 0 K of dissociative attachment, with the electron on what remains, in eV", "methods_and_checks": ["A threshold is the least energy that an electron has to bring for the parts at rest, with no barrier or resonance calculated, and a negative one means that the step gives out energy. Single points in PySCF, in a triple-zeta basis with diffuse functions (quadruple zeta for CCSD(T)), on ωB97X-D3(BJ) structures, with a shared spin–orbit shift and, unless the value is vertical, zero-point energy. A member may never have been made. Each ion has the lowest form that any start reached. Other isomers weren't searched for, and may lie lower. Thresholds of attachment aren't checked against measurements."], "members": [{"member": "e⁻ + Ta(OH) → Ta⁻ + OH", "note": "In the reference determinant of CCSD(T), Ta(OH) is a mixture of spins (⟨S²⟩ is 2.20, against 2.00 for a pure triplet), which makes CCSD(T) and B2GP-PLYP-D3(BJ) less sure. One determinant may give only part of the spin–orbit lowering of the free Ta⁻, so thresholds that produce it may be too high.", "ωB97M-V": 4.9, "PBE0-D3(BJ)": 4.56, "r²SCAN-D4": 4.54, "B2GP-PLYP-D3(BJ)": 4.9, "CCSD(T)": 4.81}, {"member": "e⁻ + TaO(OH) → TaO⁻ + OH", "note": "In ωB97M-V, TaO(OH) is a mixture of spins (⟨S²⟩ is 0.28, against 0.00 for a pure singlet), and no energy is corrected for that. Its own record has more doubts.", "ωB97M-V": 4.2, "PBE0-D3(BJ)": 4.09, "r²SCAN-D4": 4.27, "B2GP-PLYP-D3(BJ)": 4.29, "CCSD(T)": 4.12}, {"member": "e⁻ + TaO2(OH) → TaO2⁻ + OH", "ωB97M-V": 2.72, "PBE0-D3(BJ)": 2.74, "r²SCAN-D4": 2.94, "B2GP-PLYP-D3(BJ)": 2.75, "CCSD(T)": 2.5}], "agreement": {"margin": 0.05, "all methods": {"on_each_member's_sign": {"agree": 3, "disagree": 0}, "on_each_pair's_order": {"agree": 3, "disagree": 0}}, "PBE0-D3(BJ) against ωB97M-V": {"on_each_member's_sign": {"agree": 3, "disagree": 0}, "on_each_pair's_order": {"agree": 3, "disagree": 0}, "mean_difference": -0.143, "mean_absolute_difference_as_percent_of_the_mean_size": 4.0, "mean_absolute_difference_in_changes_between_members_as_percent_of_their_mean_size": 16.5}, "r²SCAN-D4 against ωB97M-V": {"on_each_member's_sign": {"agree": 3, "disagree": 0}, "on_each_pair's_order": {"agree": 3, "disagree": 0}, "mean_difference": -0.0233, "mean_absolute_difference_as_percent_of_the_mean_size": 5.5, "mean_absolute_difference_in_changes_between_members_as_percent_of_their_mean_size": 26.6}, "B2GP-PLYP-D3(BJ) against ωB97M-V": {"on_each_member's_sign": {"agree": 3, "disagree": 0}, "on_each_pair's_order": {"agree": 3, "disagree": 0}, "mean_difference": 0.04, "mean_absolute_difference_as_percent_of_the_mean_size": 1.0, "mean_absolute_difference_in_changes_between_members_as_percent_of_their_mean_size": 4.1}, "CCSD(T) against ωB97M-V": {"on_each_member's_sign": {"agree": 3, "disagree": 0}, "on_each_pair's_order": {"agree": 3, "disagree": 0}, "mean_difference": -0.13, "mean_absolute_difference_as_percent_of_the_mean_size": 3.3, "mean_absolute_difference_in_changes_between_members_as_percent_of_their_mean_size": 6.4}}}]}